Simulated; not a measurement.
{"formula": "BiAlSCl4", "space_group": "I-4", "property": "spin–orbit splittings at the band edges", "method": {"name": "r²SCAN with spin–orbit coupling", "program": "dft", "known_error": "In our tests on 11 semiconductors with no atom heavier than tellurium, r²SCAN's split-off energies were typically 5% under the measured ones (in Carrier and Wei, arXiv:cond-mat/0403409), while its gaps are usually too narrow, and its spin splittings have had only one test against measurement (Sakano et al., arXiv:1205.3005)."}, "notes": ["The bands, and so the gap, were made self-consistent with spin–orbit coupling, with no atom moved.", "Coordinates of k are in the reciprocal axes of the conventional cell.", "The remaining notes are on the crystal's structure and ground state.", "Without spin–orbit coupling, the gap in r²SCAN+rVV10 of a compound of Pb, Bi or Po can be far wider than the real one, as it is in PbTe and Bi₂Te₃.", "With spin–orbit coupling a gap in r²SCAN+rVV10 is usually too narrow, so it needn't be nearer the real one than the gap without."], "values": {"r²SCAN_gap_without_the_coupling_eV": 3.25, "r²SCAN_gap_with_the_coupling_eV": 2.12, "valence_top_at": "Γ", "conduction_bottom_at": "zone-boundary point k = (0.5, 0.5, 0.5)", "valence_spin_splitting_meV": 0, "valence_spin_splitting_coefficient_α_eV_Å": "under 0.05", "conduction_spin_splitting_meV": 12}, "structure": {"cell": {"a": 11.78, "c": 11.016}, "sites": [["Bi", "8g", 0.0621, 0.1557, 0.1186], ["Al", "8g", 0.0712, 0.3036, 0.4649], ["S", "8g", 0.055, 0.141, 0.8741], ["Cl", "8g", 0.052, 0.1352, 0.3868], ["Cl", "8g", 0.0886, 0.6321, 0.5211], ["Cl", "8g", 0.106, 0.6537, 0.1809], ["Cl", "8g", 0.1807, 0.3027, 0.6213]], "relaxed_in": "r²SCAN+rVV10", "starting_structure": "a measured one from the Crystallography Open Database"}, "ground_state": {"method": "r²SCAN+rVV10", "program": "dft", "energy_above_hull_meV_per_atom": 6, "magnetic_order": "none"}, "notes_on_the_results": {"notes": ["Without the coupling, the conduction edge at the zone-boundary point k = (0.5, 0, 0.5) has three levels within 358 meV. With it, the second pair of levels there lies 1.24 eV higher than the first, and the third 1.30 eV higher. The closest fit to one threefold level has a split-off energy of 1.25 eV. That doesn't count as a value, since levels so far apart may be unrelated, and fit by chance.", "Without the coupling, the valence edge isn't a threefold level that lies clear of the other bands, so it gets no split-off energy.", "Spins at the valence edge: the band's two branches lie within 1 meV of each other. Near Γ they have no splitting that is linear in k, or one with a coefficient under 0.05 eV Å. The fit gives about 0.023, which is too small to be resolved here.", "Spins at the conduction edge: the band's two branches lie 12 meV apart, with their spins along [0 0 1]. The edge is a valley away from the k-points at which time reversal makes them meet, so it has no linear coefficient. Of such points the band comes nearest to the edge at the zone-boundary point k = (0.5, 0, 0.5), 39 meV higher, near which its branches part by 2αk, with α of 0.18 eV Å roughly along [1 1 3], 0.08 roughly along [1 −2 0], and next to nothing at right angles to both."]}, "run_times": {"this_property": ["r²SCAN single point (28 atoms, 16 k-points): 29 s on 4 vCPUs (Intel Xeon).", "r²SCAN single point (28 atoms, 4×4×4 k-mesh): 23 s on 16 vCPUs (Intel Xeon).", "r²SCAN single point with band energies, 2 runs (28 atoms, 16 k-points): 33 s (bands at 33 k-points) and 36 s (bands at 29 k-points) on 16 vCPUs (Intel Xeon).", "r²SCAN+SOC single point with band energies (28 atoms, 16 k-points, with a search for the band edges over many further k-points): 3.6 min on 16 vCPUs (Intel Xeon).", "Together these used 85 vCPU-minutes."]}}